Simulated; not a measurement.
{"formula": "FeCoP4", "space_group": "P2/m", "property": "Bader charges", "method": {"name": "r²SCAN, with Bader's analysis of the density", "program": "our DFT code", "known_error": "In our tests on over 100 crystals, our DFT code's and VASP's mean charges of an element differed by 0.01 e in the median, and by about 0.3 e at most, in perchlorates, where our DFT code's match a calculation with all the electrons."}, "notes": ["A Bader charge is not an oxidation state: in a salt it's usually smaller, and in an alloy it also counts how the atoms share the space.", "Our own script averages the atoms' charges, and gives any maximum of the density on a bond between two like atoms of a non-metal or metalloid to those atoms.", "Electrons between the atoms, as in an electride, count as an atom's unless the density has a maximum there.", "The remaining notes are on the crystal's structure and ground state.", "r²SCAN puts the magnetic metals Cr, Fe and Co too low in energy beside many of their compounds, so one that has been made can seem unstable, most of all where that element is among its competing phases.", "r²SCAN can give a metal moments that are too large, or that the real one lacks, and can choose the wrong order."], "caution": "The crystal's structure or ground state is in some doubt; see the notes after the results.", "values": {"mean_charges_e": {"Fe": 0.37, "Co": 0.27, "P": -0.16}, "mean_basin_volumes_Å3": {"Fe": 9.4, "Co": 9.8, "P": 14.4}}, "structure": {"cell": {"a": 4.882, "b": 2.81, "c": 5.605, "beta": 89.94}, "sites": [["Fe", "1a", 0, 0, 0], ["Co", "1h", 0.5, 0.5, 0.5], ["P", "2m", 0.1711, 0, 0.6324], ["P", "2n", 0.3248, 0.5, 0.1267]], "relaxed_in": "r²SCAN", "starting_structure": "a guess, made by putting other elements into another crystal's structure, and relaxing or resizing it with learned potentials"}, "ground_state": {"method": "r²SCAN", "program": "our DFT code", "energy_above_hull_meV_per_atom": 33, "magnetic_order": "antiferromagnetic", "kind_of_order_is_decided_in_this_method": false}, "notes_on_the_results": {"notes": ["The remaining notes are on the crystal's structure and ground state.", "The magnetic order is undecided, since the lowest states are too close to rank with confidence."]}, "run_times": {"this_property": ["Our DFT code, r²SCAN single point with Bader charges (12 atoms, 768 k-points, spin-polarised): 63 s on 16 vCPUs (AMD EPYC)."]}}